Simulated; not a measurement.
{"formula": "CuCl", "space_group": "Pa-3", "property": "lattice thermal conductivity", "of": {"temperature_K": 600}, "method": {"name": "the phonons' Boltzmann equation with three-phonon, four-phonon and isotope scattering, and wave-like tunnelling between branches, on forces from r²SCAN", "program": "The DFT code, phono3py 4.13 and FourPhonon 1.3, with our own scripts for the force constants", "known_error": "In our tests near 300 K, some in PBEsol, crystals that were too anharmonic for this method or had imaginary modes came out at 0.3 to 4 times the measured value."}, "notes": ["Wavevectors q are in the reciprocal axes of the conventional cell.", "The remaining notes are on the crystal's structure and ground state.", "Another structure of this formula, one from Alexandria in space group I4/m, lies 49 meV per atom below the crystal.", "A real form can lie above another if it is made at high pressure or temperature. DFT can also misrank two forms, as r²SCAN puts rutile above anatase, and hcp Co above bcc.", "r²SCAN binds monovalent Cu in halides too weakly against divalent Cu and the metal, by 0.3 to 0.5 eV for each Cu atom in our tests against measurement. So it makes the real CuCl, CuBr and CuI unstable, and halides with less Cu too stable.", "r²SCAN puts Cu's and Ag's filled d levels too high, so such a compound's gap is typically 1 to 2 eV too narrow, and can close."], "caution": "Some of these results are doubtful; see the notes after them.", "structure": {"cell": {"a": 6.513}, "sites": [["Cu", "8c", 0.1188, 0.1188, 0.1188], ["Cl", "8c", 0.3432, 0.3432, 0.3432]], "relaxed_in": "r²SCAN", "starting_structure": "a calculated one from the Materials Project"}, "values": {"conductivity_W_per_m_K": null}, "ground_state": {"method": "r²SCAN", "program": "dft", "energy_above_hull_meV_per_atom": 77, "magnetic_order": "none"}, "notes_on_the_results": {"notes": ["The conductivity isn't settled, since in displacements as large as thermal motion's at 600 K the cubic forces are 43.4% of the harmonic ones, and we trust force constants of the lattice at rest only up to 30%. The fitted force constants give no imaginary phonon.", "Its phonons' widths are on average 26.2% of their frequencies, counting none as over 100%, where we trust this perturbation theory only up to 8%. Without four-phonon scattering, whose calculated rates are unsure once they are so high, the mean width would be 14.7%. The solution itself came to 0.63 W/(m K), as a mean over directions. That and the figures below may be far off, and count as no values. In our tests, crystals that were too anharmonic mostly came out at 0.4 to 0.9 times their measured conductivities, but CuI at 4 times. The force constants were fitted to the forces in 54 randomly displaced supercells, with Born charges found by perturbation theory with r²SCAN.", "The heat capacity is 2.37 MJ/(m³ K). In displacements as large as classical thermal motion's, the cubic forces are 43% of the harmonic ones. The strongest bonds set that figure, which says little of a loosely held atom. Over all the modes, most of which carry little heat, the phonons' widths are on average 26.2% of their frequencies, and would be 14.7% without four-phonon scattering. Four-phonon collisions make 34% of the scattering of those that carry the heat.", "Half of the heat is carried by phonons below 31 cm⁻¹, and nine tenths below 76, in a spectrum that reaches 260 and whose widest gap runs from 176 to 205. Half is carried by free paths of over 11 nm, in modes that hold 0.26% of the heat capacity. Half is carried by phonons that are faster than 2.0 km/s, and half by those that live longer than 3.5 ps. These medians follow whichever modes still carry the heat, so more scattering can raise them.", "By frequency, in steps of 20 cm⁻¹ from zero, the shares of the heat are 17, 46, 24, 3, 4 and 2%, with 3% above 120. By branch, counted from the lowest at each wavevector, the first 6 carry 27, 21, 38, 1, 1 and 0%, and the other 42 together 12%.", "These are the 8 modes with the largest shares of the heat on this mesh of 343 wavevectors, each with its number of equivalent wavevectors, its frequency, speed and lifetime, and their joint share: branch 3 at q = (1/7, 0, 0), ×6, 31 cm⁻¹, 4.1 km/s, 11 ps, 22.7%; branch 3 at q = (1/7, 1/7, 0), ×12, 44 cm⁻¹, 3.9 km/s, 3.5 ps, 11.3%; branch 1 at q = (1/7, 1/7, 0), ×12, 20 cm⁻¹, 1.8 km/s, 10 ps, 7.4%; branch 1 at q = (1/7, 0, 0), ×6, 15 cm⁻¹, 2.0 km/s, 10.0 ps, 5.1%; branch 2 at q = (1/7, 0, 0), ×6, 15 cm⁻¹, 2.0 km/s, 9.8 ps, 5.0%; branch 2 at q = (1/7, 1/7, 0), ×12, 21 cm⁻¹, 1.9 km/s, 5.4 ps, 4.3%; branch 3 at q = (1/7, 1/7, 1/7), ×8, 53 cm⁻¹, 3.6 km/s, 2.0 ps, 3.2%; branch 1 at q = (2/7, 1/7, 1/7), ×24, 33 cm⁻¹, 1.5 km/s, 3.1 ps, 2.4%. The modes nearest Γ also stand for the longer waves that the mesh misses, so their shares, and those of the lowest frequencies, depend on the mesh. The four-phonon rates are sampled at random, so the lifetime and share of a mode that is scattered mostly that way can be far off.", "It would be 36% higher without four-phonon scattering, the same with one isotope of each element, and the same by relaxation times, which treat every collision as resisting the flow. Tunnelling between modes gives 39% of it, or 0.24 W/(m K), which is left out of the shares of the heat above. Our own correction for the longest sound waves, which phono3py's mesh samples poorly, gives 14% of the conductivity. In grains of 100 nm, whose walls scatter every phonon, it is 0.57 W/(m K), or 90% as much. That includes 0.24 W/(m K) of tunnelling, which was calculated again with the walls' scattering added to the modes' widths. Of the heat in those grains, tunnelling aside, half is carried below 32 cm⁻¹ and nine tenths below 87, and the lowest three branches carry 83%. Tunnelling isn't calculated again for the mean values without four-phonon scattering and with one isotope of each element, but is held at 0.24 W/(m K).", "By the fitted force constants, the lowest optical mode at Γ is 62 cm⁻¹, with 98% of its kinetic energy on Cu; and the lowest mode of the waves that double the cell, at X, is 46 cm⁻¹, moving the atoms mostly across the wavevector, with 76% of its kinetic energy on Cu and 24% on Cl. A mode can be low because its atoms are heavy, so these shares needn't show which atom is held most loosely.", "At 600 K its phonons are strongly damped. Heat then also shifts their frequencies, which is left out, and can change the value by a third or more.", "A separate calculation of its harmonic spectrum, by frozen waves, found no imaginary mode at its own wavevectors."]}, "run_times": {"this_property": ["Drawing of randomly displaced supercells: 2 s on 4 vCPUs (AMD EPYC).", "r²SCAN single point, 58 runs: from 9 s (64 atoms, 4 k-points) to 39 s (80 atoms, 12 k-points) on 16 vCPUs (AMD EPYC), summing to 18 min.", "r²SCAN DFPT permittivity and Born charges with their ground state (16 atoms, 5×5×5 k-mesh, further k-points of its own for the field's response): 29 s on 16 vCPUs (AMD EPYC).", "phono3py and FourPhonon, phonon Boltzmann transport with three-phonon scattering and randomly sampled four-phonon processes, after a fit of force constants to given forces (16 atoms, 343 three-phonon q-points): 62 s on 16 vCPUs (Intel Xeon).", "Together these used 5.3 vCPU-hours."]}}